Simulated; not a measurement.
{"formula": "CaV5O7", "space_group": "P2_1/c", "property": "altermagnetism and spin splitting", "method": {"name": "r²SCAN+U (U = 1 eV on V)", "program": "dft", "known_error": "Its classing of a given order agreed with a second analysis for all 137 antiferromagnets in our tests, so it is as sure as the calculated order and structure."}, "notes": ["In the calculated order, spins are opposed in all of the V2–V3 pairs at 2.99 Å and in all of the V1–V2 pairs at 3.02 Å. An element's sites are numbered as they come in the structure. The real crystal's pattern can be another.", "The remaining notes are on the crystal's structure and ground state.", "In our tests on oxides, the gap in r²SCAN with a U missed measured ones by 0.5 eV on average, and was about as often too wide as too narrow.", "r²SCAN+U can choose the wrong magnetic order, or give one to a crystal that really has none.", "With a U, an order of the d orbitals can distort a crystal far more than it really does."], "caution": "The crystal's structure or ground state is in some doubt; see the notes after the results.", "structure": {"cell": {"a": 5.256, "b": 17.794, "c": 6.066, "beta": 107.5}, "sites": [["Ca", "4e", 0.0778, 0.2497, 0.14], ["V", "4e", 0.041, 0.0739, 0.3832], ["V", "4e", 0.047, 0.0735, 0.8862], ["V", "4e", 0.4179, 0.6484, 0.4828], ["V", "4e", 0.4233, 0.6526, 0.9841], ["V", "4e", 0.4991, 0.001, 0.7495], ["O", "4e", 0.1591, 0.6725, 0.1683], ["O", "4e", 0.16, 0.6711, 0.6745], ["O", "4e", 0.2337, 0.5373, 0.4342], ["O", "4e", 0.2338, 0.5378, 0.934], ["O", "4e", 0.32, 0.109, 0.7029], ["O", "4e", 0.3244, 0.1081, 0.2105], ["O", "4e", 0.4237, 0.2499, 0.9817]], "relaxed_in": "r²SCAN+U (U = 1 eV on V)", "starting_structure": "a calculated one from the Materials Project"}, "values": {"is_altermagnet": false, "largest_spin_moment_within_a_sphere_μB": 2.07}, "ground_state": {"method": "r²SCAN+U", "program": "dft", "energy_above_hull_meV_per_atom": 17, "magnetic_order": "antiferromagnetic"}, "notes_on_the_results": {"notes": ["It isn't an altermagnet, since an inversion takes one spin's atoms to the other's, which makes the two spins' bands the same at every k-point. None of the orders that were searched is one.", "The remaining notes are on the crystal's structure and ground state.", "The crystal's structure is within 0.1 Å of space group P2_1/m.", "The crystal's relaxation began in space group Cm with 26 atoms in the primitive cell, and didn't keep that symmetry."]}}